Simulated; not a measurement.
{"formula": "Ba4AgGe", "space_group": "C2/c", "property": "electric field gradients and quadrupole couplings", "method": {"name": "r²SCAN", "program": "our DFT code", "known_error": "These runs use our DFT code's usual PAW data, as the ground state did."}, "notes": ["The gradients are for atoms at rest. Vzz is the tensor's principal value of largest size. A coupling is the size of eQVzz/h, for the isotope's tabulated quadrupole moment Q (Stone, IAEA, INDC(NDS)-0833, 2021). A site's number counts its element's sites in the structure's order.", "The gradients are those of the magnetic state, whose order, uneven filling of the orbitals or slight distortion can give a site a gradient or an asymmetry that the structure's symmetry forbids. Where it makes a site's atoms differ, the largest is given. An NQR line leaves out the hyperfine field of that order, which would split it."], "caution": "Some of these results are doubtful; see the notes after them.", "structure": {"cell": {"a": 10.791, "b": 15.334, "c": 8.011, "beta": 127.8}, "sites": [["Ba", "8f", 0.1318, 0.191, 0.1009], ["Ba", "8f", 0.1946, 0.452, 0.251], ["Ag", "4e", 0, 0.002, 0.25], ["Ge", "4e", 0, 0.6335, 0.25]], "relaxed_in": "r²SCAN", "starting_structure": "a calculated one from the Alexandria database"}, "values": {"sites": {"Ba1": {"Vzz_1e21_V_per_m2": 8.58, "asymmetry": 0.48, "Vzz_axis": "at 83° to its shortest bond (to Ge)", "isotope": "137Ba", "quadrupole_coupling_size_MHz": 48.9, "highest_NQR_line_MHz": 25.4}, "Ba2": {"Vzz_1e21_V_per_m2": 10.3, "asymmetry": 0.88, "Vzz_axis": "at 87° to its shortest bond (to Ag)", "isotope": "137Ba", "quadrupole_coupling_size_MHz": 58.9, "highest_NQR_line_MHz": 33.0}, "Ag": {"Vzz_1e21_V_per_m2": 10.1, "asymmetry": 0.47}, "Ge": {"Vzz_1e21_V_per_m2": 3.0, "asymmetry": 0.48, "isotope": "73Ge", "quadrupole_coupling_size_MHz": 14.2, "highest_NQR_line_MHz": 2.33}}}, "ground_state": {"method": "r²SCAN", "program": "our DFT code", "energy_above_hull_meV_per_atom": null, "magnetic_order": "ferromagnetic", "kind_of_order_is_decided_in_this_method": false}, "repeats": [{"of": "a calculation of field gradients", "report": ["Electric field gradients at Ba, by VASP in r²SCAN, for the crystal at rest. Vzz is the tensor's principal value of largest size, in 10²¹ V/m², and η its asymmetry. C_Q is the size of eQVzz/h, for ¹³⁷Ba, which has spin 3/2 and Q = +236 mb. Every atom is held where it was in our DFT code's calculation of the field gradients.", "Ba1: Vzz = +8.29 at 83° to its shortest bond (to Ge) and η = 0.48, so ¹³⁷Ba has C_Q = 47.3 MHz and its NQR line at 24.6 MHz.", "Ba2: Vzz = +10.00 at 87° to its shortest bond (to Ag) and η = 0.87, so ¹³⁷Ba has C_Q = 57.0 MHz and its NQR line at 31.9 MHz.", "Of these sites Ba2 counts, since its gradient is the largest.", "Vzz at other sites: Ag +9.83, Ge +2.73.", "In our tests in r²SCAN, gradients of over 10²¹ V/m² differed between the two codes by 2.5% in the median, and by 14% or more at one site in ten.", "The number of sites follows from the structure, which the repeat holds, so it isn't checked."]}], "notes_on_the_results": {"notes": ["At Ag and Ge, a coarser mesh of k-points may change the gradient by up to a quarter, or by 0.04 × 10²¹ V/m² where it is small.", "Where the asymmetry is near 1, Vzz's sign and axis say little.", "The remaining notes are on the crystal's structure and ground state.", "DFT often gives a metal weak moments that the real one lacks, so this one's may not be real.", "We don't give the energy above the hull, which is in doubt."]}, "run_times": {"this_property": ["Our DFT code, r²SCAN single point with electric field gradients (12 atoms, 360 k-points, spin-polarised): 7.8 min on 16 vCPUs (Intel Xeon).", "Our DFT code, r²SCAN single point with electric field gradients on a coarser k-mesh as a check (12 atoms, 168 k-points, spin-polarised): 2.7 min on 16 vCPUs (Intel Xeon).", "Together these used 2.8 vCPU-hours."]}}